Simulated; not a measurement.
{"formula": "CsAmMo2O8", "space_group": "Pccm", "property": "effective masses", "method": {"name": "r²SCAN without spin–orbit coupling or phonons, as the bare bands' conductivity masses, averaged over each edge's carriers at 300 K", "program": "The DFT code and BoltzTraP2 26.3.1"}, "notes": ["A carrier's mass is the harmonic mean over directions.", "The distance to the next band is the least at one k-point, among the states within 0.1 eV of the edge.", "The moments are held in their order, which a real crystal may have lost at 300 K. Another order, even of nearly the same energy, can halve or double a heavy mass.", "Values are capped at 50 mₑ. A heavier mass is only rough, and the interpolation's noise can make it far too light.", "In reality an actinide's 5f bands are much changed by spin–orbit coupling and by correlation, which are left out, so the figures for any edge that is made of them are only a rough guide.", "The remaining notes are on the crystal's structure and ground state.", "Nearly all the compounds of Am from which the hull is built are copies of like elements' compounds, so a missing competing phase is likelier than usual.", "A partly filled 5f shell has several states in r²SCAN, and a calculation can end in one that is up to 0.1 eV per atom above the lowest, with another gap and another ranking of the magnetic orders. In our tests against measurement, r²SCAN bound trivalent americium too weakly, by about 0.8 eV for each Am atom, and tetravalent by 0.4. So it can make americium divalent where it really isn't.", "The ground state's moments on americium are the spins alone, without the orbital moments that spin–orbit coupling brings. In trivalent americium, the usual kind, the orbital moment cancels the spin, so americium may really have no moment.", "r²SCAN puts the filled 5f levels of americium too high and the empty ones too low, so the real gap may be much wider than r²SCAN's, as it was by 1.5 to 2 eV in our tests of three dioxides.", "With spin–orbit coupling a gap in r²SCAN is usually too narrow, so it needn't be nearer the real one than the gap without.", "r²SCAN can choose the wrong magnetic order, or give one to a crystal that really has none."], "caution": "Some of these results are doubtful; see the notes after them.", "structure": {"cell": {"a": 5.13, "b": 9.595, "c": 8.162}, "sites": [["Cs", "2e", 0, 0, 0.25], ["Am", "2g", 0, 0.5, 0.25], ["Mo", "4q", 0.4784, 0.3027, 0], ["O", "4q", 0.2591, 0.5662, 0], ["O", "4q", 0.3788, 0.8593, 0], ["O", "8r", 0.266, 0.3088, 0.1725]], "relaxed_in": "r²SCAN", "starting_structure": "a guess, made by putting other elements into another crystal's structure, with its cell estimated from like compounds, by learned potentials and a fit to DFT's volumes"}, "values": {"electron_mass_mₑ": 8.7, "electron_masses_by_direction_mₑ": {"along a": 3.4, "along c": 20, "along b": "over 50"}, "electron_density_of_states_mass_mₑ": 8.1, "effective_density_of_conduction_states_at_300_K_per_cm3": 5.8e+20, "conduction_bottom_at": "Γ", "distance_to_the_next_conduction_band_of_its_spin_eV": 1.51, "hole_mass_mₑ": "over 50", "hole_masses_by_direction_mₑ": {"along a": 23, "along c": "over 50", "along b": "over 50"}, "hole_density_of_states_mass_mₑ": 24, "effective_density_of_valence_states_at_300_K_per_cm3": 3e+21, "valence_top_at": "Γ", "distance_to_the_next_valence_band_of_its_spin_eV": 0.0}, "ground_state": {"method": "r²SCAN", "program": "dft", "energy_above_hull_meV_per_atom": 0, "magnetic_order": "antiferromagnetic"}, "notes_on_the_results": {"notes": ["Electrons, whose edge lies at Γ: 3.40 mₑ along a, 20.1 along c and 9300 along b, with a harmonic mean of 8.73. Their density-of-states mass, with all bands and valleys, is 8.09 mₑ. At the edge's own wavevector, the next band of its spin lies 1.52 eV higher. Among the states within 0.1 eV of the edge, that vertical distance falls to about 1.51 eV.", "Holes, whose edge lies at Γ: 23.4 mₑ along a, 200 along c and 4300 along b, with a harmonic mean of 63. Their density-of-states mass, with all bands and valleys, is 24.5 mₑ. At the edge's own wavevector, the next band of its spin lies 0.04 eV lower. Among the states within 0.1 eV of the edge, that vertical distance falls to zero.", "The gap of these bands, 0.73 eV, is well under HSE06's, 3.35, so their edges may be other states than the real ones, or have other shapes."], "on_the_method": {"known_error": "We have no test on magnets or on bands as narrow as its electrons' and holes', whose masses depend strongly on the functional, and whose real carriers often hop as small polarons."}}, "run_times": {"this_property": ["r²SCAN single point with band energies, 5 runs (24 atoms, 108 k-points, spin-polarised): from 35 s (bands at 1 k-point) to 7.6 min (bands at 320 k-points) on 16 vCPUs, summing to 16 min.", "BoltzTraP2, band interpolation and Boltzmann transport (24 atoms, 10 bands, 124 irreducible k-points): 3 s on 4 vCPUs (AMD EPYC).", "Together these used 4.3 vCPU-hours."]}}